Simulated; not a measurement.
{"step": "Ir(EtCp)(cod)* → Ir(cod)* + (EtCp)*", "covered_by": "CO*, 6 in the cell, or 3.7 a nm²", "abbreviations": {"EtCp": "ethylcyclopentadienyl, C7H9", "cod": "1,5-cyclooctadiene, C8H12"}, "face": "Ir(111)", "about": "Part of a network of reactions for the thermal atomic layer deposition of Ir on itself. The slab was cut from the crystal at rev-vdW-DF2's lattice (a = 3.859 Å), and is 11.1 Å thick, with its lowest 67% of atoms held. In rev-vdW-DF2's tests of this slab with Cl, CO and an adatom, a finer k-mesh than the energies' moved an energy of adsorption by up to 0.02 eV (1.0%), a wider cell (where the site was the same) by 0.05 eV (2.3%), and more held layers by 0.06 eV (2.9%), where the percentages are of those energies' mean size.", "method": "Plane-wave PAW DFT in our DFT code. rev-vdW-DF2 made the structures and vibrations, from starts that learned potentials proposed, and r²SCAN+rVV10, optB88-vdW and RPBE are single points on those structures. optB88-vdW is close kin to rev-vdW-DF2, so their agreement shows little. RPBE has no dispersion, so it binds large fragments too weakly, to the slab and to each other. A star marks what is adsorbed. Energies are electronic, with no zero-point energy unless they say so. PET-MAD ran with D3 dispersion. The slab is Ir150, with its lowest 100 atoms held, in a cell of 1.61 nm² by 32.5 Å, with a dipole correction. Its k-mesh is 2×2 shifted for structures and 3×3 shifted for energies, which are extrapolated from a Gaussian smearing of 0.2 eV. Each energy had a search for lower electronic states. rev-vdW-DF2's also tested for a magnet, and the other methods have spin only where it found one. In a bond or a structure the slab's atoms are marked (s) and the layer's (l), and z is from the slab's highest atom under the layer alone. Atoms count as bonded within 1.22 times the sum of their covalent radii plus 0.1 Å, and hollows of different stacking aren't told apart. Wavenumbers are with the slab held still, so by the reduced mass the stretch of a bond to one of its atoms is too low, by up to about half where that atom is much the lighter. The layer is held still too, so the stretch of a heavy atom's bond to one of its light atoms can be several times too low. The layer's copies are spectators, and whatever the equation names is added to them. Every structure has that same count, which stay whole on the slab but are arranged anew, and its energy is taken against the layer alone, as its own search arranged it, which needn't be the lowest way. What is added can squeeze the spectators into the rest of a small cell, which can cost more than on a wide face at this coverage. Only a metal atom that is added, bare or in a complex, may bond to spectators, and not if one of its ligands is their like. Any other bond to one counts as another species, and so as another step. Whether such a layer would form, or last at a process's temperature, isn't tested here. Each reactant and product is at its lowest found, in a cell of its own with the whole layer. But Ir(EtCp)(cod)* was sought by landing the free molecule, so a lower form may lie behind a barrier. A path may pass through such a form, and the values still count from the given one.", "the_layer_alone_in_rev-vdW-DF2": {"copies_by_their_bonds": {"C to 1 Ir": 6}}, "search": "The learned potential PET-MAD began 32 scans, tried tops in 80 further arrangements of the spectators, and refined the lowest. DFT tried 3 of its lowest paths, and a lower one may exist. Moves between sites, of the spectators too, are taken to be faster than the step.", "known_errors": ["Against 15 barriers of small molecules on Ru, Rh, Ir and NiAl, derived from measurements (three are those of functionals that match molecular beams, one of them RPBE), the mean absolute error was 0.41 eV (46% of the mean size) in rev-vdW-DF2, 0.50 (55%) in r²SCAN+rVV10, 0.35 (39%) in optB88-vdW and 0.16 (18%) in RPBE. On average rev-vdW-DF2 put the 7 from the gas 0.56 eV (77%) too low, the 5 splittings on the surface 0.29 eV (31%) too low and the 3 recombinations 0.28 eV (22%) too high. In rev-vdW-DF2, 29 differences between them of over 0.2 eV (0.87 on average) were 58% off, and 86% had the right sign. So rev-vdW-DF2 missed our pass mark (0.2 eV and 25%, with differences under 50% off and 85% right in sign). RPBE met it. Trends between faces are barely tested. No measured case had a halogen, a precursor or a large ligand, or was on Mo or a silicide.", "In all 26 whole reactions that were checked against tabulated enthalpies (of metal halides, carbonyls and RuO₄), all four methods put the way from the gaseous precursor to the film too far uphill, by a mean 1.6 to 1.9 eV a molecule (47% to 57% of the mean size). Their spread doesn't show this error, and how it's shared among the steps is unknown.", "That check is of clean faces. Among spectators only two values were checked, water's binding among O on Ru and CO's barrier to burning among O on Rh (with 0.44 of a layer, against the measured 0.5), and the mean absolute error was 0.18 eV (20% of the mean size) in rev-vdW-DF2, 0.33 (37%) in r²SCAN+rVV10, 0.18 (21%) in optB88-vdW and 0.27 (30%) in RPBE. These are too few for a pass.", "A lower arrangement may exist. A fragment that is no step's reactant has seldom had such a start.", "Of 161 random states and tops on covered faces, a search twice as long from another seed found one lower by over 0.1 eV for 29 (18%), by 1.12 eV at most, and only a higher one for 25. It found one for 1 of the 2 that had none.", "In 14 random cases with no spin in the narrower cells, VASP's r²SCAN+rVV10 gave the saddles' heights over their two ends within 0.008 eV of this program's on average (1.0% of their mean size), and 0.04 eV at worst."], "outcome": "The top is a saddle that was converged on DFT's forces, with a negative curvature along its mode. DFT relaxations from its two sides gave the structures before and after it. Those could stop at 0.05 eV/Å, so either may be a shelf and no true minimum. It's the highest point of a path of several stages, not all of which DFT followed. The reactants are still whole on both sides of this saddle, so it only changes how they're bound. ", "top_above_the_reactants_eV": {"covered": {"r²SCAN+rVV10": 1.22, "optB88-vdW": 1.18, "RPBE": 1.55}, "clean": {"r²SCAN+rVV10": 0.89, "optB88-vdW": 0.9, "RPBE": 1.37}}, "top_above_the_free_molecule_eV": {"covered": {"r²SCAN+rVV10": -0.58, "optB88-vdW": -0.49, "RPBE": 2.44, "signs": "differ, but only by RPBE's"}, "clean": {"r²SCAN+rVV10": -0.77, "optB88-vdW": -0.56, "RPBE": 1.62}}, "rise_of_the_top_from_the_clean_face_eV": {"optB88-vdW": 0.07, "RPBE": 0.83, "signs": "agree"}, "rates": {"about": "By transition-state theory, at kT/h over the highest in free energy of the top and the two sides, with no tunnelling, diffusion or count of equivalent paths. Where two fragments meet, a constant is per site, and is to be multiplied by both coverages. The adsorbate's atoms vibrate harmonically on a rigid slab, with imaginary modes and those under 50 cm⁻¹ raised to that, which understates the entropy of what is loosely bound. They leave out the layer's own vibrations and the entropy of its arrangements. The products apart have no energy here, so no rise to them is counted.", "°C": [200, 300, 400], "forward": {"rev-vdW-DF2_zero_point_change_to_the_top_eV": -0.08, "rev-vdW-DF2_prefactor_over_the_top_at_300_°C_per_s": "6.3e+12", "log10_rate_constant_per_s": {"rev-vdW-DF2": [0.7, 2.9, 4.4], "r²SCAN+rVV10": [0.5, 2.7, 4.3], "optB88-vdW": [1.0, 3.1, 4.6], "RPBE": [-3.0, -0.2, 1.8], "range": [4.0, 3.3, 2.8], "range_without_RPBE": [0.5, 0.4, 0.3]}}, "from_the_gas": {"about": "Of an ideal gas that is trapped at every collision, and then either leaves or takes this step, on 15 sites a nm². It assumes a free way to where the path begins, which may be a ready hole in the layer, so the real chance may be orders of magnitude lower.", "collisions_per_site_and_s_at_10_Pa": [4100.0, 3700.0, 3400.0], "log10_chance_per_collision_if_the_way_in_is_free": {"rev-vdW-DF2": [-2.8, -3.2, -3.4], "r²SCAN+rVV10": [0.0, -0.2, -0.6], "optB88-vdW": [-0.1, -0.7, -1.2], "RPBE": [-30.9, -26.4, -23.2], "range": [30.9, 26.2, 22.6], "range_without_RPBE": [2.8, 3.0, 2.8]}}}, "in_rev-vdW-DF2": {"apart": {"Ir(EtCp)(cod)*": "no bond to the slab"}, "along_the_path": {"before": {"eV_against_the_top_on_the_structures_mesh": -0.86, "parting_Ir1–C12_Å": 2.2, "bonded": "C to 1 Ir"}, "top": {"eV_against_the_top_on_the_structures_mesh": 0.0, "parting_Ir1–C12_Å": 2.2, "bonded": "C to 1 Ir"}, "after": {"eV_against_the_top_on_the_structures_mesh": -0.65, "parting_Ir1–C12_Å": 2.26, "bonded": "Ir to 2 Ir; C to 1 Ir; H to 1 Ir"}}, "at_the_top": {"bonds_to_the_slab_Å": {"C10–Ir(s)": [2.16]}, "own_bonds_Å": {"C2–C6": 1.52, "C6–C9": 1.48, "Ir1–C10": 2.36, "C9–C10": 1.49, "Ir1–H11": 1.95, "C10–H11": 1.18, "Ir1–C12": 2.2, "C10–C12": 1.5, "C12–C14": 1.41, "C9–C16": 1.39, "C14–C16": 1.42, "Ir1–C18": 2.12, "Ir1–C20": 2.11, "C18–C20": 1.43, "C20–C22": 1.52, "C22–C25": 1.54, "Ir1–C28": 2.14, "C25–C28": 1.51, "Ir1–C30": 2.13, "C28–C30": 1.42, "C30–C32": 1.52, "C18–C35": 1.51, "C32–C35": 1.54}, "bader_charge_e": 0.46, "bader_charges_e": {"Ir1": 0.44, "C2": 0.03, "C6": 0.03, "C9": -0.01, "C12": -0.16, "C14": -0.01, "C16": -0.03, "C18": -0.07, "C20": -0.07, "C22": 0.05, "C25": 0.06, "C28": -0.07, "C30": -0.09, "C32": 0.05, "C35": 0.06}, "work_function_eV": {"the_layer_alone": 5.98, "with_it": 4.56}, "wavenumbers_cm-1": "71i 34 38 57 62 70 73 80 95 100 141 165 172 177 215 246 251 266 296 325 347 387 400 433 468 472 519 556 558 609 641 669 684 734 741 767 784 790 798 809 810 818 853 868 875 886 909 941 962 971 977 984 989 993 1039 1044 1049 1053 1057 1067 1106 1130 1146 1163 1188 1204 1214 1217 1220 1244 1272 1280 1300 1303 1314 1323 1325 1346 1351 1369 1392 1404 1416 1429 1433 1443 1452 1454 1463 1483 2082 2624 2661 2902 2917 2919 2929 2937 2954 2955 2962 2965 2972 2985 2990 3008 3021 3051 3060 3121 3137", "to_the_nearest_spectators_Å": ["H19–O(l) 2.27", "H5–O(l) 2.49", "H4–O(l) 2.50"], "structure_Å": "Ir1 0.00 0.00 3.19; C2 3.63 -3.59 4.04; H3 3.37 -3.28 5.07; H4 3.31 -4.63 3.90; H5 4.72 -3.55 3.96; C6 2.98 -2.66 3.02; H7 3.28 -1.61 3.18; H8 3.36 -2.90 1.99; C9 1.49 -2.72 2.98; C10 0.64 -1.95 2.04; H11 1.10 -0.88 1.85; C12 -0.73 -2.01 2.66; H13 -1.66 -1.82 2.10; C14 -0.66 -2.90 3.74; H15 -1.51 -3.23 4.33; C16 0.68 -3.34 3.92; H17 1.02 -3.99 4.72; C18 -1.49 0.87 4.43; H19 -2.38 0.23 4.39; C20 -0.40 0.40 5.23; H21 -0.53 -0.58 5.71; C22 0.62 1.30 5.91; H23 0.88 0.87 6.89; H24 0.18 2.29 6.11; C25 1.90 1.44 5.06; H26 2.44 2.37 5.29; H27 2.59 0.61 5.29; C28 1.59 1.38 3.58; H29 2.44 1.15 2.93; C30 0.49 2.06 2.98; H31 0.61 2.24 1.89; C32 -0.46 3.03 3.65; H33 -0.71 3.82 2.92; H34 0.03 3.53 4.49; C35 -1.75 2.31 4.08; H36 -2.48 2.33 3.25; H37 -2.24 2.84 4.92; Ir(s) 0.67 -2.23 -0.10; O(l) -4.09 -0.03 2.92; O(l) 6.38 -1.97 2.98; O(l) 3.25 -6.96 3.00"}}, "notes": ["Ir(EtCp)(cod)* is bound differently on the clean face (C to 1 Ir), so the two faces' values are of unlike states.", "On the clean face, the saddle's mode hardly changes the reacting Ir–C distance, so it's mainly another motion, such as a turn, a slide or an approach to the slab.", "In RPBE the reactant lies above the free molecule at this structure, so barriers and rates from that state mean little there."], "doubts": ["The barrier to getting through the layer from the gas has no estimate here, and may be what limits this step."], "run_times": ["a search for a fragment's layers with the learned potential PET-MAD (212 atoms): 5,103 s on 16 vCPUs (AMD EPYC).", "anneals by molecular dynamics, and relaxations with a learned potential, and not DFT (162 atoms): 127 s on one shared H100.", "relaxations with a learned potential, and not DFT (162 atoms): 2 s on one shared H100.", "rev-vdW-DF2 relaxation of a slab in our DFT code, 4 runs (162 atoms): 165 to 531 s each on 16 vCPUs (AMD EPYC).", "a run of our DFT code that needed more memory, 3 runs (162 to 199 atoms): 282 to 415 s each on 16 vCPUs (AMD EPYC, Intel Xeon).", "rev-vdW-DF2 single point on a slab in our DFT code, with a search for lower electronic states, 3 runs (162 to 199 atoms): 805 to 1,127 s each on 32 vCPUs (AMD EPYC).", "a search for a fragment's poses with the learned potential PET-MAD (187 atoms): 888 s on 16 vCPUs (AMD EPYC).", "a search for a step's saddles with the learned potential PET-MAD, 3 runs (187 to 199 atoms): 2,941 to 7,932 s each on 16 vCPUs (AMD EPYC, Intel Xeon).", "a search for a fragment's poses among spectators with the learned potential PET-MAD (199 atoms): 847 s on 16 vCPUs (AMD EPYC).", "rev-vdW-DF2 search for a saddle and its ends in our DFT code, with the learned potential PET-MAD choosing the steps, 2 runs (199 atoms): 4,566 to 18,582 s each on 16 vCPUs (AMD EPYC, Intel Xeon).", "r²SCAN+rVV10 single point on a slab in our DFT code, with a search for lower electronic states, 2 runs (162 to 199 atoms): 845 to 1,695 s each on 16 vCPUs (AMD EPYC, Intel Xeon).", "optB88-vdW single point on a slab in our DFT code, with a search for lower electronic states, 2 runs (162 to 199 atoms): 290 to 690 s each on 16 vCPUs (AMD EPYC, Intel Xeon).", "RPBE single point on a slab in our DFT code, with a search for lower electronic states, 2 runs (162 to 199 atoms): 220 to 362 s each on 16 vCPUs (AMD EPYC).", "rev-vdW-DF2 single point on a slab in our DFT code, with a search for lower electronic states (162 atoms): 399 s on 16 vCPUs (Intel Xeon).", "rev-vdW-DF2 force constants of an adsorbate by finite differences in our DFT code, 7 runs (199 atoms): 2,069 to 5,935 s each on 16 vCPUs (AMD EPYC, Intel Xeon)."]}